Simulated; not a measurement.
{"formula": "AsSe2", "space_group": "C2", "property": "band gap under pressure", "method": {"name": "r²SCAN+rVV10, from cells of slightly less and more volume with the shape and atoms relaxed, at 0 K", "program": "dft", "known_error": "In our tests of r²SCAN on nine mostly stiff crystals without moments, the gap's dE/d ln V was on average 1.0 eV from the measured one and its dE/dP 7 meV per GPa, though a soft crystal's error per GPa can be many times that."}, "notes": ["Its molecules, chains or layers are only weakly bound to one another, so the modulus, and any slope per GPa, is rough.", "The remaining notes are on the crystal's structure and ground state.", "The gap in r²SCAN+rVV10 is typically 20 to 30% too narrow, by our tests."], "caution": "Some of these results are doubtful; see the notes after them.", "values": {"gap_slope_with_pressure_meV_per_GPa": -69.7, "gap_slope_with_log_volume_eV": 0.99, "least_direct_gap_slope_with_log_volume_eV": 3.48, "hydrostatic_bulk_modulus_GPa": 14.2}, "structure": {"cell": {"a": 15.449, "b": 4.167, "c": 11.925, "beta": 124.1}, "sites": [["As", "4c", 0.1322, 0, 0.4403], ["As", "4c", 0.1841, 0.9133, 0.059], ["Se", "4c", 0.0333, 0.2789, 0.932], ["Se", "4c", 0.0916, 0.3678, 0.5662], ["Se", "4c", 0.168, 0.7924, 0.8515], ["Se", "4c", 0.2039, 0.3793, 0.3512]], "relaxed_in": "r²SCAN+rVV10", "starting_structure": "a calculated one from the Alexandria database"}, "ground_state": {"method": "r²SCAN+rVV10", "program": "dft", "energy_above_hull_meV_per_atom": 15, "band_gap_eV": 1.28, "magnetic_order": "none"}, "notes_on_the_results": {"notes": ["With 2% less and more volume (steps of 0.02 in ln V), and the shape and atoms relaxed, the pressure changes by +0.30 and −0.26 GPa, which is a bulk modulus of 14.2 GPa. Each 1% of volume changes a by −0.07%, b by 0.47% and c by 0.27%, and the angles too.", "The r²SCAN+rVV10 gap changes by −17 meV when squeezed and by +22 meV when stretched, so dE/d ln V is 0.99 eV and dE/dP is −69.7 meV per GPa.", "The least direct gap changes by −72 meV when squeezed and by +67 meV when stretched, so its dE/d ln V is 3.48 eV and its dE/dP is −245.7 meV per GPa.", "A slope of under 1 eV in the volume is within the method's error, so even its sign is unsure."]}, "run_times": {"this_property": ["r²SCAN+rVV10 relaxation in a fixed cell, 9 runs (12 atoms, 120 k-points): from 26 s (3 steps) to 49 s (6 steps) on 16 vCPUs (AMD EPYC), summing to 5.4 min.", "r²SCAN+rVV10 single point with band energies, 3 runs (12 atoms, 36 k-points, bands at 63 k-points): 14 to 15 s each on 16 vCPUs (AMD EPYC), summing to 43 s.", "Together these used 98 vCPU-minutes."]}}